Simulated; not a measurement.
{"formula": "Sr4SbAsN", "space_group": "Cmcm", "property": "plasma frequency and Fermi velocity", "method": {"name": "r²SCAN+rVV10", "program": "The DFT code and BoltzTraP2 26.3.1", "known_error": "In our tests on 28 metals, its plasma frequencies missed the measured ones by 13% in the median and were mostly too high, most of all in the magnets Fe and FeSn, at 1.7 and 2.6 times the measured."}, "notes": ["BoltzTraP2 interpolated the bands from 240 irreducible k-points. The sums over the Fermi surface are at 300 K, without spin–orbit coupling. The plasma frequency is Drude's, unscreened. All electrons are taken to have one mean free path λ, which isn't calculated. Correlations that make electrons heavier are left out.", "These are the figures of the magnetic order that is given, and can change much with that order.", "The remaining notes are on the crystal's structure and ground state.", "r²SCAN+rVV10 can give a metal moments that are too large, or that the real one lacks, and can choose the wrong order."], "caution": "The crystal's structure or ground state is in some doubt; see the notes after the results.", "structure": {"cell": {"a": 7.024, "b": 16.644, "c": 7.036}, "sites": [["Sr", "4c", 0, 0.0779, 0.25], ["Sr", "4c", 0, 0.4133, 0.25], ["Sr", "8d", 0.25, 0.25, 0], ["Sb", "4c", 0, 0.6097, 0.25], ["As", "4c", 0, 0.884, 0.25], ["N", "4c", 0, 0.2502, 0.25]], "relaxed_in": "r²SCAN+rVV10", "starting_structure": "a calculated one from the Alexandria database"}, "values": {"plasma_frequency_eV": 2.17, "rms_fermi_velocity_1e5_m_per_s": 3.4, "resistivity_times_mean_free_path_1e-16_ohm_m2": 37.4, "lowest_plasma_frequency_eV": 1.44, "highest_plasma_frequency_eV": 2.47, "resistivity_times_mean_free_path_along_best_axis_1e-16_ohm_m2": 29.5, "resistivity_times_mean_free_path_along_worst_axis_1e-16_ohm_m2": 74.7, "spin_polarisation_of_current_percent": -29}, "ground_state": {"method": "r²SCAN+rVV10", "program": "dft", "energy_above_hull_meV_per_atom": 99, "magnetic_order": "ferromagnetic", "kind_of_order_is_decided_in_this_method": false}, "notes_on_the_results": {"notes": ["The plasma frequency is 2.47 eV along c, 2.43 along a and 1.44 along b, with a root mean square of 2.17.", "The resistivity times λ is 29.5 × 10⁻¹⁶ Ω m² along c, 30.3 along a and 74.7 along b, with a harmonic mean of 37.4.", "The mean plasma frequency is 1.29 eV for the majority spin and 1.74 eV for the minority spin, which add in squares. In these sums the two spins have 0.19 and 0.27 states per eV and atom, with root-mean-square velocities of 3.16 and 3.55 × 10⁵ m/s. With one relaxation time, the current's spin polarisation is 29%, in favour of the minority spin.", "The remaining notes are on the crystal's structure and ground state.", "The magnetic order is undecided, since the lowest states are too close to rank with confidence."]}, "run_times": {"this_property": ["r²SCAN+rVV10 single point with band energies, 5 runs (14 atoms, 300 k-points, spin-polarised): from 28 s (bands at 42 k-points) to 2.4 min (bands at 320 k-points) on 16 vCPUs, summing to 6.0 min.", "BoltzTraP2, band interpolation and Boltzmann transport, 3 runs (14 atoms, 14 bands): from 3 s (42 irreducible k-points) to 4 s (240 irreducible k-points) on 4 vCPUs (AMD EPYC), summing to 10 s.", "Together these used 97 vCPU-minutes."]}}